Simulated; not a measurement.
{"formula": "Ti4Ta4Mo3", "space_group": "C2/m", "property": "relaxed structure and formation energy", "method": {"name": "r²SCAN", "program": "dft", "known_error": "On alloys and other crystals with few anions or none in our tests, it missed measured formation enthalpies by 0.05 eV per atom and volumes by 1.5% on average. Its competing phases and elements may have used any of our builds. Put on one zero, their energies agreed within 0.13 meV per atom in nine of ten, but about one magnetic run in fifty ended in another state."}, "notes": ["A learned potential took the relaxation's first steps, and DFT finished it. No distortion of lower symmetry was looked for, except any that an order of spins or orbitals brings, so the crystal may be unstable against one.", "The values with spin–orbit coupling rest on a further run, with no atom moved. All the others leave it out.", "The hull is built from a list of measured and predicted phases of these elements, in the same method. Most of those were relaxed by a learned potential and then loosely by DFT, which in a few left the potential's cell as it was.", "In our tests the cohesive energies of 22 transition metals missed by 0.4 eV per atom on average, and a compound carries its elements' errors in proportion.", "The states at the Fermi level are averaged over about 0.1 eV.", "A label such as Ti1 counts that element's sites, in the structure's order.", "The formation energy is relative to ω-Ti (lower in r²SCAN than its usual form), bcc Ta and bcc Mo.", "Our list of phases has no other structure of this formula, so none was compared."], "structure": {"cell": {"a": 28.868, "b": 4.523, "c": 2.86, "beta": 95.34}, "sites": [["Ti", "4i", 0.091, 0, 0.7942], ["Ti", "4i", 0.275, 0, 0.0564], ["Ta", "4i", 0.1811, 0, 0.4527], ["Ta", "4i", 0.4541, 0, 0.6609], ["Mo", "2a", 0, 0, 0], ["Mo", "4i", 0.3645, 0, 0.8672]], "relaxed_in": "r²SCAN", "before_relaxation": {"source": "a calculated one from the Alexandria database", "space_group": "C2/m", "cell": {"a": 28.979, "b": 4.531, "c": 2.87, "beta": 95.36}, "sites": [["Ti", "4i", 0.0913, 0, 0.792], ["Ti", "4i", 0.275, 0, 0.0598], ["Ta", "4i", 0.1813, 0, 0.4526], ["Ta", "4i", 0.4541, 0, 0.6588], ["Mo", "2a", 0, 0, 0], ["Mo", "4i", 0.3644, 0, 0.8683]]}}, "values": {"formation_energy_eV_per_atom": -0.061, "energy_above_hull_meV_per_atom": 56, "cohesive_energy_eV_per_atom": 6.19, "band_gap_eV": 0.0, "states_at_fermi_level_per_eV_per_atom": 0.97, "unenhanced_sommerfeld_coefficient_mJ_per_K2_per_mol_of_atoms": 2.3, "density_g_per_cm3": 10.75, "volume_Å3_per_atom": 16.9, "magnetic_order": "none", "formation_energy_with_spin_orbit_eV_per_atom": -0.064, "band_gap_with_spin_orbit_eV": 0.0, "states_at_fermi_level_with_spin_orbit_per_eV_per_atom": 0.97, "dimensions_of_bonding": 3, "is_polar": false, "nearest_neighbours_Å": {"Ti–Mo": 2.69, "Ti–Ti": 2.69, "Ta–Mo": 2.71}, "neighbours": {"Ti1": "6 Mo (3 at 2.73 to 2.75 and 3 at 3.29 to 3.31 Å), 2 Ti at 2.86 Å and 6 Ta (3 at 2.86, 1 at 3.07 and 2 at 3.10 Å)", "Ti2": "4 Ti (2 at 2.69 and 2 at 2.86 Å), 2 Mo at 2.69 and 3.31 Å and 6 Ta (2 at 2.89, 3 at 3.03 and 1 at 3.07 Å)", "Ta1": "4 Mo (2 at 2.73 and 2 at 3.33 Å), 2 Ta at 2.86 Å and 8 Ti at 2.86 to 3.07 Å", "Ta2": "6 Mo (3 at 2.71 to 2.75 and 3 at 3.28 to 3.30 Å), 4 Ta (2 at 2.86, 1 at 2.88 and 1 at 3.13 Å) and 4 Ti (2 at 2.86 and 2 at 3.10 Å)", "Mo1": "4 Ti (2 at 2.75 and 2 at 3.31 Å), 8 Ta (4 at 2.75 and 4 at 3.30 Å) and 2 Mo at 2.86 Å", "Mo2": "6 Ti (3 at 2.69 to 2.73 and 3 at 3.29 to 3.31 Å), 6 Ta (3 at 2.71 to 2.73 and 3 at 3.28 to 3.33 Å) and 2 Mo at 2.86 Å"}, "lowest_mixture_of_other_formulas": [{"formula": "Ta3Mo2", "space_group": "R-3m", "share_of_atoms": 0.455, "formation_energy_eV_per_atom": -0.177, "structure_is_from": "Alexandria"}, {"formula": "Ti", "share_of_atoms": 0.364}, {"formula": "TaMo", "space_group": "Pm-3m", "share_of_atoms": 0.182, "formation_energy_eV_per_atom": -0.199, "structure_is_from": "OQMD"}], "energy_above_that_mixture_meV_per_atom": 56}, "notes_on_the_results": {"notes": ["No lower state came from starting with parallel or opposed spins."]}, "run_times": {"relaxation_and_ground_state": ["The learned potential PET-MAD, first guess at the structure, which DFT may not use (11 atoms): 11 s on 4 vCPUs (AMD EPYC).", "r²SCAN single point, 4 runs (11 atoms): from 14 s (200 k-points, light settings) to 22 s (50 k-points, spin-polarised) on 4 vCPUs (AMD EPYC), summing to 66 s.", "r²SCAN single point, 18 runs: from 6 s (11 atoms, 180 k-points, spin-polarised, light settings) to 26 s (22 atoms, 96 k-points, spin-polarised, light settings) on 16 vCPUs (AMD EPYC), summing to 4.9 min.", "r²SCAN relaxation (11 atoms, 200 k-points, 7 steps): 17 s on 16 vCPUs (AMD EPYC).", "r²SCAN single point with band energies (11 atoms, 240 k-points, bands at 314 k-points): 21 s on 16 vCPUs (AMD EPYC).", "r²SCAN single point with density of states (11 atoms, 98 k-points, 784-point k-mesh for the density of states): 14 s on 16 vCPUs (AMD EPYC).", "r²SCAN+SOC single point with density of states (11 atoms, 98 k-points, 784-point k-mesh for the density of states): 39 s on 16 vCPUs (AMD EPYC).", "Together these used 1.8 vCPU-hours."]}}